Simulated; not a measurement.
{"formula": "CsRu(SO4)2", "space_group": "R-3", "property": "Bader charges", "method": {"name": "r²SCAN, with Bader's analysis of the density", "program": "our DFT code", "known_error": "In our tests on over 100 crystals, our DFT code's and VASP's mean charges of an element differed by 0.01 e in the median, and by about 0.3 e at most, in perchlorates, where our DFT code's match a calculation with all the electrons."}, "notes": ["Sites are numbered by element in the order of the structure's list, and are given only where an element's atoms differ by 0.05 e or more.", "A Bader charge is not an oxidation state: in a salt it's usually smaller, and in an alloy it also counts how the atoms share the space.", "Our own script averages the atoms' charges, and gives any maximum of the density on a bond between two like atoms of a non-metal or metalloid to those atoms.", "The remaining notes are on the crystal's structure and ground state.", "r²SCAN can choose the wrong magnetic order, or give one to a crystal that really has none."], "caution": "The crystal's structure or ground state is in some doubt; see the notes after the results.", "values": {"mean_charges_e": {"Cs": 0.93, "Ru": 1.73, "S": 4.06, "O": -1.35}, "charges_of_unlike_sites_e": {"O1": -1.42, "O2": -1.32}, "mean_basin_volumes_Å3": {"Cs": 36.4, "Ru": 12.0, "S": 3.6, "O": 14.9}}, "structure": {"cell": {"a": 4.823, "c": 26.858}, "sites": [["Cs", "3a", 0, 0, 0], ["Ru", "3b", 0, 0, 0.5], ["S", "6c", 0, 0, 0.2298], ["O", "6c", 0, 0, 0.284], ["O", "18f", 0.0192, 0.3019, 0.2117]], "relaxed_in": "r²SCAN", "starting_structure": "a calculated one, made by putting other elements into a structure from the Materials Project or the Crystallography Open Database and relaxing it with the learned potential PET-OMat"}, "ground_state": {"method": "r²SCAN", "program": "our DFT code", "energy_above_hull_meV_per_atom": 0, "magnetic_order": "antiferromagnetic", "kind_of_order_is_decided_in_this_method": false}, "notes_on_the_results": {"notes": ["The basins leave out 3% of the cell, where the density is under 0.001 electrons per bohr³.", "The remaining notes are on the crystal's structure and ground state.", "The magnetic order is undecided, since the lowest states are too close to rank with confidence.", "The gap depends on the order: in r²SCAN and on the same k-points, another state, with a net moment of 1.0 μB per formula unit, has a gap that is 0.13 eV narrower.", "Without a U, the gap in r²SCAN of a compound with moments on an open d shell can be several times too narrow.", "The ground state leaves out spin–orbit coupling, which is strong on Ru, and can change or remove the moments, and with them the order and any gap."]}, "run_times": {"this_property": ["Our DFT code, r²SCAN single point with Bader charges (24 atoms, 128 k-points, spin-polarised): 48 s on 16 vCPUs (Intel Xeon)."]}}